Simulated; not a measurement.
{"fragment": "CH3C(CH2)CH2", "formula": "C4H7", "face": "tetragonal MoSi₂(112)", "about": "Part of a network of reactions for the thermal atomic layer deposition of MoSi2 on itself. The slab was cut from the crystal at rev-vdW-DF2's lattice (a = 3.215, c = 7.867 Å), and is 8.3 Å thick, with its lowest 57% of atoms held and Si outermost. In rev-vdW-DF2 it had the lowest surface energy of 19 endings of 9 low-index faces that aren't polar, each in its smallest cell, at chemical potentials midway between those of the film's equilibria with its two neighbouring solids. In rev-vdW-DF2's tests of this slab with Cl, CO and an adatom, a finer k-mesh than the energies' moved an energy of adsorption by up to 0.02 eV (1.8%), a wider cell (where the site was the same) by 0.03 eV (2.3%), and more held layers by 0.09 eV (7.4%), where the percentages are of those energies' mean size. Its outer atoms shift off their symmetric places, in patterns that lie within 0.02 eV a cell of one another. The film is taken to be this form of the crystal, though it may grow in another, or be amorphous.", "method": "Plane-wave PAW DFT. rev-vdW-DF2 made the structures and vibrations, from starts that learned potentials proposed, and r²SCAN+rVV10, optB88-vdW and RPBE are single points on those structures. optB88-vdW is close kin to rev-vdW-DF2, so their agreement shows little, and RPBE has no dispersion, so it binds large fragments too weakly. A star marks what is adsorbed. Each fragment is alone in its cell on a clean face, where a film that grows is crowded and rough. Energies are electronic, with no zero-point energy unless they say so. The slab is Mo24Si60, with its lowest 48 atoms held, in a cell of 1.24 nm² by 25 Å, with a dipole correction. Its k-mesh is 2×2 shifted for structures and 3×3 for energies, which are extrapolated from a Gaussian smearing of 0.2 eV. Each energy had a search for lower electronic states. rev-vdW-DF2's also tested for a magnet, and the other methods have spin only where it found one. Free molecules and solids were relaxed in rev-vdW-DF2 too, in cells and meshes of their own, and each method has one cutoff for them and the slab. Atoms count as bonded within 1.22 times the sum of their covalent radii plus 0.1 Å, and hollows of different stacking aren't told apart. Wavenumbers are with the slab held still, so by the reduced mass the stretch of a bond to one of its atoms is too low, by up to about half where that atom is much the lighter.", "search": "The learned potential PET-MAD relaxed 112 starts, which were made by docking it at random sites. It then tried 64 changes to the lowest. Another learned potential relaxed 144 more starts. DFT relaxed 5 of the proposed structures.", "known_errors": ["Against 9 binding energies of H, O and small molecules on Ru, Rh and Ir, derived from measurements, the mean absolute error was 0.33 eV (29% of the mean size) in rev-vdW-DF2, 0.49 (43%) in r²SCAN+rVV10, 0.33 (29%) in optB88-vdW and 0.29 (25%) in RPBE. In rev-vdW-DF2, all of them were too strong. RPBE's error is mostly that of NH₃ and two alkanes, which it binds too weakly or not at all. In rev-vdW-DF2, 7 differences between them of over 0.2 eV (0.61 on average) were 25% off, and 100% had the right sign. So rev-vdW-DF2 missed our pass mark (0.2 eV and 25%, with differences under 50% off and 85% right in sign). Trends between faces are barely tested. No measured case had a halogen, a precursor or a large ligand, or was on Mo or a compound.", "A random 75 early fragments were searched again, about three times as hard and from another seed. In rev-vdW-DF2 that found a state over 0.1 eV lower (3% of a mean formation energy) in 6 of them, by at most 0.8 eV. The larger ones among them had had about 50 to 65 starts on PET-MAD, where later ones have 112."], "formation_energy_eV": {"reaction": "4 CH4(g) → CH3C(CH2)CH2* + 4.5 H2(g)", "rev-vdW-DF2": 2.4, "r²SCAN+rVV10": 2.75, "optB88-vdW": 2.39, "RPBE": 3.74, "range": "1.35 eV, 48% of their mean size (0.36 eV without RPBE)", "signs": "agree"}, "in_rev-vdW-DF2": {"bonded": "C to 1 Si (×3)", "bonds_to_the_slab_Å": {"C1–Si(s)": [1.95], "C4–Si(s)": [2.01], "C5–Si(s)": [1.95]}, "own_bonds_Å": {"C1–C4": 1.55, "C4–C5": 1.55, "C4–C8": 1.53}, "bader_charge_e": -1.62, "bader_charges_e": {"C1": -0.61, "C4": -0.47, "C5": -0.61, "C8": 0.01}, "work_function_eV": {"clean": 4.58, "with_it": 4.23}, "largest_move_of_a_slab_atom_Å": 0.3, "poses_and_their_eV_above_it_on_the_structures_mesh": [["C to 1 Si (×3)", 0.0], ["C to 1 Si", 0.14], ["C to 1 Si", 0.17], ["C to 1 Si (×3)", 0.18], ["C to 1 Si (×2)", 0.42]], "structure_Å": "C1 0.00 0.00 1.78; H2 0.88 0.62 2.01; H3 -0.71 0.09 2.62; C4 0.39 -1.48 1.53; C5 1.86 -1.87 1.78; H6 2.49 -1.00 2.03; H7 1.95 -2.59 2.61; C8 -0.54 -2.40 2.32; H9 -0.38 -2.23 3.40; H10 -0.34 -3.47 2.11; H11 -1.60 -2.20 2.10; Si(s) -0.74 0.71 0.12; Si(s) -0.07 -1.93 -0.37; Si(s) 2.58 -2.60 0.12"}, "run_times": ["a search for a fragment's poses with the learned potential PET-MAD (95 atoms): 625 s on 16 vCPUs (AMD EPYC).", "relaxations with a learned potential, and not DFT (95 atoms): 10 s on one shared H100.", "rev-vdW-DF2 relaxation of a slab, 6 runs (84 to 95 atoms): 23 to 229 s each on 16 vCPUs (AMD EPYC).", "rev-vdW-DF2 single point on a slab, with a search for lower electronic states, 3 runs (84 to 95 atoms): 16 to 249 s each on 16 vCPUs (AMD EPYC).", "r²SCAN+rVV10 single point on a slab, with a search for lower electronic states, 2 runs (84 to 95 atoms): 92 to 103 s each on 16 vCPUs (AMD EPYC).", "optB88-vdW single point on a slab, with a search for lower electronic states, 2 runs (84 to 95 atoms): 29 to 36 s each on 16 vCPUs (AMD EPYC).", "RPBE single point on a slab, with a search for lower electronic states, 2 runs (84 to 95 atoms): 41 s each on 16 vCPUs (AMD EPYC).", "rev-vdW-DF2 force constants of an adsorbate by finite differences in the DFT code, 2 runs (95 atoms): 264 to 376 s each on 16 vCPUs (AMD EPYC)."]}